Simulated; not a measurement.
{"property": "XPS core-level shifts at a defect", "host": "germanium", "formula": "Ge", "space_group": "Fd-3m", "defect": "B on a site of Ge next to an interstitial F", "symbol": "B_Ge–F_i(0)", "charge": 0, "series": ["Core-level shifts of F in germanium", "Core-level shifts of B in germanium", "Core-level shifts of the host's atoms around a guest on a site of Ge next to an interstitial F in germanium"], "method": "Every value is calculated by DFT, and not measured, in the plane-wave PAW program VASP 6.6.1. The cell has 216 sites, on the measured lattice (at 298 K, doi:10.1107/S0021889875010965), with one mean-value k-point, a cutoff of 410 eV, a finer grid for the density than usual and the PAW files B_GW, F and Ge_GW. The Ge that gets a hole has Ge_d_GW instead, whose d shell is in the valence, both with the hole and without, but not in the relaxation or the table of atoms. The start is the lowest state of this charge in an earlier search of many sites, shapes and spins, in r²SCAN and HSE06. Its relaxation is in the meta-GGA r²SCAN, as a closed shell. That state's bonds, charges and core levels are used to choose at most three atoms, within 5.5 Å of the defect. On that structure, r²SCAN, the screened hybrid HSE06 and the GGA PBEsol give each one's binding energy as the difference of two total energies (ΔSCF), without and with a whole core hole. Its electron leaves the cell, the valence electrons relax, and the atoms and the other core electrons are held. The hole has no spin, and there is no spin–orbit coupling. Such an energy holds a constant of the PAW file, so only its shift is given, from a reference in the same supercell. Our own code aligns each cell with the perfect one by its far atoms' core levels, and takes out the potential of a charged defect's images, as Kumagai and Oba's point charges (Phys. Rev. B 89, 195205) in the crystal's calculated static permittivity. Bader charges are from critic2, with the smooth valence density summed in the whole density's basins, so they can differ from all-electron ones. The warm-ups start from neutral atoms' density, which in a charged cell draws a harmless warning from VASP's mixer (BRMIX).", "definitions": "A positive shift is to a higher binding energy. It's that between two peaks of one sample, with one Fermi level, in the limit of few defects. A defect that moves the Fermi level also moves all the peaks together, which isn't counted. A charged defect's own potential is counted, with no screening by free carriers or by a nearby defect of the other sign. The initial-state part is from the Kohn–Sham core level in the ground state, and the screening part is the rest, which is negative where the electrons screen the hole better than at the reference. The final state is the one that an SCF with a closed shell reached, and there are no satellites, widths or intensities. Few atoms lie beside a dilute defect, so a shift doesn't show that its peak could be seen. A small v is a vacancy.", "lab_check": "This method missed its lab check, whose mark was a mean miss of 25%. On 36 shifts of a host's atom with one or two known bonds changed, r²SCAN's mean miss was 0.63 eV, or 56% of the measured shifts' mean size (59% in HSE06 and 52% in PBEsol). Of the 34 that were measured at 0.3 eV or more, it gave 33 the right sign and 1 almost no shift, but it gave the smaller shift of Si–H in silicon the wrong sign. All are lines of O, C, Si, Ge or As, so no metal's line was checked, and none was measured at a lone defect in a bulk crystal. They are of the same bond at a surface, at an interface or in a film, where its strain, screening and charge differ. Our shift was too large in 13 of the 14 where our defect was charged (mostly O–H), and too small in 15 of the 22 where it was neutral. On 6 shifts between two forms of a guest, mostly in heavily doped or implanted samples, r²SCAN's mean miss was 2.55 eV (89%), with every sign right. Most of that miss is from two shifts in SiO₂ between forms of opposite charge, which it made about 2.5 times too large.", "known_error": "In our tests in r²SCAN, a cell about twice as large moved 35 shifts at 16 charged defects by a mean 0.02 eV (1.5% of their mean size) and at most 0.08, and 12 shifts at 6 neutral ones by a mean 0.04 eV (6%) and at most 0.15, at a deep defect in silicon. A cutoff of 600 eV with harder PAW files for the light elements moved 20 shifts by a mean 0.01 eV (0.7%). Like atoms' core levels in the perfect cells differ by up to 0.04 eV, and mostly by under 0.01, so a shift of under 0.1 eV means little. Searching 61 defects again, with three times the random moves, found a lower state at 7 of their 183 stable charges (4%).", "notes": ["With one k-point, atoms that should be alike beside a deep defect in silicon can differ in their places and shifts, and the most shifted of them is the one given. This host's narrow gap probably gives it the same error.", "In our test on one pair of gas molecules, the frozen core of this PAW file for B made the B 1s shift 7% larger than all-electron ΔSCF's in PySCF."], "lines": [{"line": "F 1s", "atom": "F1", "which": "the defect's own F", "neighbours_in_r²SCAN": "1 B at 1.50 Å and 1 Ge at 1.97 Å", "Bader_charge_in_r²SCAN_e": -0.87, "against": "the line of F_i(-1) in the same crystal", "shift_eV": {"r²SCAN": 4.22, "HSE06": 4.34, "PBEsol": 3.96}, "agreement_between_methods": "The three methods agree on the sign. They span 0.38 eV, or 9% of their mean size.", "parts_in_r²SCAN_eV": {"initial_state": 3.57, "screening": 0.65}, "alignment_and_images_included_in_r²SCAN_eV": 0.13, "reference_sites_in_r²SCAN": [{"neighbours": "10 Ge at 2.37 to 2.86 Å", "Bader_charge_e": -0.85}], "shift_in_r²SCAN_in_a_cell_of_440_sites_eV": 4.27}, {"line": "B 1s", "atom": "B2", "which": "the defect's own B", "neighbours_in_r²SCAN": "1 F at 1.50 Å and 3 Ge at 2.13 to 2.14 Å", "Bader_charge_in_r²SCAN_e": 0.34, "against": "the line of B_Ge(-1) in the same crystal", "shift_eV": {"r²SCAN": 1.41, "HSE06": 1.41, "PBEsol": 1.32}, "agreement_between_methods": "The three methods agree on the sign. They span 0.09 eV, or 7% of their mean size.", "parts_in_r²SCAN_eV": {"initial_state": 1.08, "screening": 0.33}, "alignment_and_images_included_in_r²SCAN_eV": 0.17, "reference_sites_in_r²SCAN": [{"neighbours": "4 Ge at 2.14 to 2.15 Å", "Bader_charge_e": -0.29}], "shift_in_r²SCAN_in_a_cell_of_440_sites_eV": 1.4}, {"line": "Ge 2p", "atom": "Ge3", "which": "the Ge whose bonds the defect changes most, or one of several such, which is on or near a site of its own, 2.0 Å from the nearest part of the defect", "neighbours_in_r²SCAN": "1 F at 1.97 Å and 3 Ge at 2.42 to 2.43 Å", "Bader_charge_in_r²SCAN_e": 0.36, "against": "the line of Ge in the perfect crystal", "note": "With the hole the far atoms feel only part of the charge that they do of a hole in the perfect crystal (63% in PBEsol). So some charge may have fallen towards that hole, or another final state may lie close by, and this shift is less sure.", "shift_eV": {"r²SCAN": 0.82, "HSE06": 0.92, "PBEsol": 0.64}, "agreement_between_methods": "The three methods agree on the sign. They span 0.28 eV, or 35% of their mean size.", "parts_in_r²SCAN_eV": {"initial_state": 0.78, "screening": 0.04}, "alignment_and_images_included_in_r²SCAN_eV": -0.01, "reference_sites_in_r²SCAN": [{"neighbours": "4 Ge at 2.45 Å", "Bader_charge_e": 0.0}], "shift_in_r²SCAN_in_a_cell_of_440_sites_eV": 0.81}], "structure_in_r²SCAN": {"shape": "One F lies between the sites, with 1 B at 1.50 Å and 1 Ge at 1.97 Å. One B lies 0.39 Å from a 4-fold site of Ge, with 1 F at 1.50 Å and 3 Ge at 2.13 to 2.14 Å. Those two atoms are 1.50 Å apart.", "largest_force_eV_per_Å": 0.04, "triplet_above_the_closed_shell_at_this_structure_and_k_point_eV": 0.73, "references": {"B_Ge(-1)": "One B lies on a 4-fold site of Ge, with 4 Ge at 2.14 to 2.15 Å.", "F_i(-1)": "One F lies between the sites, with 10 Ge at 2.37 to 2.86 Å."}, "primitive_cell_Å": ["0.0000 2.8289 -2.8289", "-2.8285 -2.8288 0.0000", "0.0000 2.8289 2.8289"], "supercell_matrix": [[3, 6, 3], [3, 0, 3], [3, 0, -3]], "nearest_image_Å": 17}, "run_times": ["r²SCAN relaxation in VASP, with core levels and a triplet's single point, 3 runs (216 to 217 atoms): 1,087 to 2,688 s each on 16 vCPUs (AMD EPYC).", "r²SCAN relaxation of the perfect cell in VASP, with core levels (216 atoms): 403 s on 16 vCPUs (AMD EPYC).", "r²SCAN single point in VASP, and its Bader charges in critic2, 4 runs (216 to 217 atoms): 800 to 1,195 s each on 16 vCPUs (AMD EPYC).", "r²SCAN single points without a core hole and with each, in VASP, from a semilocal warm-up, 5 runs (216 to 217 atoms): 751 to 1,684 s each on 16 vCPUs (AMD EPYC, Intel Xeon).", "HSE06 single point without a core hole, in VASP, from a semilocal warm-up, 6 runs (216 to 217 atoms): 1,335 to 3,190 s each on 16 vCPUs (AMD EPYC, Intel Xeon).", "HSE06 single point with a core hole, in VASP, from a semilocal warm-up, 6 runs (216 to 217 atoms): 1,688 to 3,087 s each on 16 vCPUs (AMD EPYC).", "PBEsol single points without a core hole and with each, in VASP, from a semilocal warm-up, 5 runs (216 to 217 atoms): 379 to 703 s each on 16 vCPUs (AMD EPYC).", "PBEsol single point without a core hole, in VASP, from a semilocal warm-up (216 atoms): 180 s on 16 vCPUs (AMD EPYC).", "r²SCAN relaxation in VASP, with core levels and a triplet's single point, 3 runs (440 to 441 atoms): 4,452 to 6,368 s each on 32 vCPUs (AMD EPYC).", "r²SCAN relaxation of the perfect cell in VASP, with core levels (440 atoms): 1,088 s on 32 vCPUs (Intel Xeon).", "r²SCAN single points without a core hole and with each, in VASP, from a semilocal warm-up, 5 runs (440 to 441 atoms): 2,186 to 8,333 s each on 32 vCPUs (AMD EPYC, Intel Xeon)."]}